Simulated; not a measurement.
{"formula": "CoPt2", "space_group": "Immm", "property": "magnetocrystalline anisotropy and orbital moments", "method": {"name": "r²SCAN with spin–orbit coupling, in the projected form, by second variation, summed by tetrahedra", "program": "dft", "known_error": "On 20 ferromagnetic metals in our tests, given their measured structures and orders, it had the measured easy direction for 16 and the anisotropy constant within a factor of two for 10, but another order can reverse its sign. r²SCAN has no unique form for spins that can tilt. On 60 random magnets with small cells, in the DFT code but with smearing, older PAW data and coarser k-meshes, the spin–orbit part in its multicollinear form, which we trust less, differed from the projected form's by a median of 21%, and had the other sign for 6. In the projected form, second variation came within 10% of self-consistent runs for 56 of the 58 of those that had both."}, "notes": ["The anisotropy field is 2K/M, the magnetic hardness is √(K/μ₀M²), and the bound on the energy product is for a coercivity as large as that field.", "With so heavy an element, second variation can be a third off a self-consistent result.", "The anisotropy is for 0 K, and includes the dipolar energy. We haven't tested the orbital moments against measurements.", "The remaining notes are on the crystal's structure and ground state.", "r²SCAN puts the magnetic metals Cr, Fe and Co too low in energy beside many of their compounds, so one that has been made can seem unstable, most of all where that element is among its competing phases.", "r²SCAN can give a metal moments that are too large, or that the real one lacks, and can choose the wrong order."], "caution": "The crystal's structure or ground state is in some doubt; see the notes after the results.", "values": {"anisotropy_constant_MJ_per_m3": 6.03, "anisotropy_energy_meV_per_magnetic_atom": 1.6, "easy_axis": "b", "hard_axis": "a", "direction_is_clear_of_the_k_point_error": true, "anisotropy_field_T": 20, "magnetic_hardness_parameter": 3.59, "bound_on_the_energy_product_kJ_per_m3": 117, "spin_magnetisation_T": 0.77, "orbital_moments_μB": {"spins along b": {"Co": 0.091, "Pt": 0.072}, "spins along c": {"Co": 0.055, "Pt": 0.075}}}, "structure": {"cell": {"a": 2.708, "b": 3.774, "c": 8.272}, "sites": [["Co", "2a", 0, 0, 0], ["Pt", "4i", 0, 0, 0.3391]], "relaxed_in": "r²SCAN", "starting_structure": "a calculated one from the Alexandria database"}, "ground_state": {"method": "r²SCAN", "program": "dft", "energy_above_hull_meV_per_atom": 51, "magnetic_order": "ferromagnetic"}, "notes_on_the_results": {"notes": ["Spin–orbit coupling is added to the collinear state by second variation. In r²SCAN the spin moments within atomic spheres are Co 2.21, Pt 0.37 μB. The magnetic atoms are taken to be those of Co.", "The easiest direction is b. Spins along c cost 1.59 meV per magnetic atom more, and along a, the hardest, 4.38. The barrier between the first two is K = 6.03 MJ/m³, to within about 0.41 from the k-points and how they are summed.", "In meV per magnetic atom, the energy along c less that along b is made of +1.37 from spin–orbit coupling in second variation with smearing, +0.22 from removing the smearing and +0.01 from the dipolar fields between the atoms (without a sample's shape). Half the change in each element's spin–orbit energy is Co +0.57, Pt +0.99. That splits what two elements cause together equally between them, and would add up to the first part if second order were exact.", "Orbital moments are means over a site's atoms, projected on orthogonalised (Löwdin) atomic orbitals, in second variation, and positive where parallel to the atom's spin.", "The dipolar part is summed over the spin density of the run without spin–orbit coupling. It leaves out each atom's field on itself, taking an atom to be all the points that lie nearest to it.", "In its projected form, r²SCAN sees the spin density only along the direction that is being tested, so a tilt of the spins away from that direction has no exchange field.", "The finest k-mesh has 27,648 points. The directions' energies are summed on it by tetrahedra, which have no smearing but converge more slowly with the k-mesh. The density, the spin and orbital moments and the elements' shares have a Gaussian smearing of 0.1 eV. The PAW data and the cutoff, of 627 eV, are the defaults of the DFT code.", "The remaining notes are on the crystal's structure and ground state.", "The crystal lies 51 meV per atom above another structure of this formula, one from Alexandria in space group I4/mmm."]}, "run_times": {"this_property": ["r²SCAN single point (3 atoms, 1,024 k-points, spin-polarised): 21 s on 4 vCPUs (Intel Xeon).", "NumPy and SciPy, dipolar sum over the spin density: 1 s on 4 vCPUs (Intel Xeon).", "r²SCAN single point with force-theorem magnetic anisotropy, continued from the converged state, 2 runs (3 atoms, 1,024 k-points, spin-polarised): 2.1 min (8,192-point k-mesh for the non-self-consistent bands) and 5.7 min (27,648-point k-mesh for the non-self-consistent bands) on 4 vCPUs (Intel Xeon).", "Together these used 33 vCPU-minutes."]}}